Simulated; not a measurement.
{"formula": "HgPuV2O8", "space_group": "C2/m", "property": "band gap", "method": {"name": "HSE06, without phonons or spin–orbit coupling", "program": "dft", "known_error": "We have no test on such magnets, and in our tests on four magnetic dioxides of actinides HSE06 missed the measured gap by 0.3 eV on average."}, "notes": ["The least direct gap is taken within one spin.", "Spin–orbit coupling, which is left out, splits a partly filled f shell, and may change this gap markedly.", "Coordinates of k are in the reciprocal axes of the conventional cell.", "The remaining notes are on the crystal's structure and ground state.", "A partly filled 5f shell has several states in r²SCAN, and a calculation can end in one that is up to 0.1 eV per atom above the lowest, with another gap and another ranking of the magnetic orders.", "r²SCAN puts the filled 5f levels of plutonium too high and the empty ones too low, so the real gap may be much wider than r²SCAN's, as it was by 1.5 to 2 eV in our tests of three dioxides.", "r²SCAN can choose the wrong magnetic order, or give one to a crystal that really has none."], "caution": "The crystal's structure or ground state is in some doubt; see the notes after the results.", "structure": {"cell": {"a": 9.027, "b": 5.862, "c": 7.718, "beta": 97.35}, "sites": [["Hg", "2a", 0, 0, 0], ["Pu", "2c", 0, 0, 0.5], ["V", "4i", 0.3357, 0, 0.275], ["O", "4i", 0.2208, 0, 0.0818], ["O", "4i", 0.2365, 0, 0.4453], ["O", "8j", 0.054, 0.2579, 0.7095]], "relaxed_in": "r²SCAN", "starting_structure": "a calculated one from the Alexandria database"}, "values": {"band_gap_eV": 3.11, "gap_type": "indirect", "valence_top_at": "zone-boundary point k = (0, 0, 0.5)", "conduction_bottom_at": "zone-boundary point k = (0.5, 0.5, −0.5)", "least_direct_gap_eV": 3.21, "least_direct_gap_at": "zone-boundary point k = (0, 0, 0.5)", "band_gap_with_spin_orbit_eV": null}, "ground_state": {"method": "r²SCAN", "program": "dft", "energy_above_hull_meV_per_atom": 24, "band_gap_eV": 1.28, "band_gap_with_spin_orbit_eV": 1.17, "magnetic_order": "ferromagnetic", "kind_of_order_is_decided_in_this_method": false}, "notes_on_the_results": {"notes": ["Both edges belong to the majority spin.", "HSE06 with spin–orbit coupling isn't set up here for magnets. The change that the coupling makes in r²SCAN would leave a gap of 3.00 eV, but what it does to this partly filled shell there needn't hold in HSE06.", "The remaining notes are on the crystal's structure and ground state.", "The ground state's moments on plutonium are the spins alone, without the orbital moments that spin–orbit coupling brings. The real moments on plutonium, and their order, may be quite different, or they may vanish.", "The magnetic order is undecided, since the lowest states are too close to rank with confidence."]}, "run_times": {"this_property": ["HSE06 single point with band energies, 2 runs (12 atoms, 36 k-points, bands at 5 k-points, spin-polarised): 2.6 to 2.8 min each on 16 vCPUs (AMD EPYC).", "PBEsol+U single point, 2 runs (12 atoms, 16 k-points, spin-polarised): 10 to 12 s each on 4 vCPUs (Intel Xeon).", "PBEsol+U search for the lowest filling of the orbitals (12 atoms, 16 k-points, spin-polarised, light settings): 35 s on 4 vCPUs (Intel Xeon).", "Together these used 90 vCPU-minutes."]}}